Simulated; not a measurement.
{"fragment": "CH3O", "formula": "CH3O", "face": "NiSi(010)", "about": "Part of a network of reactions for the thermal atomic layer deposition of NiSi on itself. The slab was cut from the crystal at rev-vdW-DF2's lattice (a = 5.156, b = 3.364, c = 5.600 Å), and is 6.7 Å thick, with its lowest 40% of atoms held and Ni and Si outermost. In rev-vdW-DF2 its surface energy is 16% above that of the lowest face that was tried, (111), at chemical potentials midway between those of the film's equilibria with its two neighbouring solids. In rev-vdW-DF2's tests of this slab with Cl, CO and an adatom, a finer k-mesh than the energies' moved an energy of adsorption by up to 0.01 eV (0.9%), a wider cell (where the site was the same) by 0.05 eV (3.9%), and more held layers by 0.03 eV (2.3%), where the percentages are of those energies' mean size. Large adsorbates in the wide cell also shift the top atoms sideways, by up to 0.5 Å, which those tests don't cover. ", "method": "Plane-wave PAW DFT. rev-vdW-DF2 made the structures and vibrations, from starts that learned potentials proposed, and r²SCAN+rVV10, optB88-vdW and RPBE are single points on those structures. optB88-vdW is close kin to rev-vdW-DF2, so their agreement shows little, and RPBE has no dispersion, so it binds large fragments too weakly. A star marks what is adsorbed. Each fragment is alone in its cell on a clean face, where a film that grows is crowded and rough. Energies are electronic, with no zero-point energy unless they say so. The slab is Ni40Si40, with its lowest 32 atoms held, in a cell of 1.16 nm² by 22.5 Å, with a dipole correction. Its k-mesh is 2×2 shifted for structures and 3×3 shifted for energies, which are extrapolated from a Gaussian smearing of 0.2 eV. Each energy had a search for lower electronic states. rev-vdW-DF2's also tested for a magnet, and the other methods have spin only where it found one. Free molecules and solids were relaxed in rev-vdW-DF2 too, in cells and meshes of their own, and each method has one cutoff for them and the slab. Atoms count as bonded within 1.22 times the sum of their covalent radii plus 0.1 Å, and hollows of different stacking aren't told apart. Wavenumbers are with the slab held still, so by the reduced mass the stretch of a bond to one of its atoms is too low, by up to about half where that atom is much the lighter.", "search": "The learned potential PET-MAD relaxed 40 starts, which were made by docking it at random sites. It then tried 16 changes to the lowest. Another learned potential relaxed 96 more starts. DFT relaxed 5 of the proposed structures.", "known_errors": ["Against 9 binding energies of H, O and small molecules on Ru, Rh and Ir, derived from measurements, the mean absolute error was 0.33 eV (29% of the mean size) in rev-vdW-DF2, 0.49 (43%) in r²SCAN+rVV10, 0.33 (29%) in optB88-vdW and 0.29 (25%) in RPBE. In rev-vdW-DF2, all of them were too strong. RPBE's error is mostly that of NH₃ and two alkanes, which it binds too weakly or not at all. In rev-vdW-DF2, 7 differences between them of over 0.2 eV (0.61 on average) were 25% off, and 100% had the right sign. So rev-vdW-DF2 missed our pass mark (0.2 eV and 25%, with differences under 50% off and 85% right in sign). Trends between faces are barely tested. No measured case had a halogen, a precursor or a large ligand, or was on Mo or a compound.", "A random 75 early fragments were searched again, about three times as hard and from another seed. In rev-vdW-DF2 that found a state over 0.1 eV lower (3% of a mean formation energy) in 6 of them, by at most 0.8 eV. The larger ones among them had had about 50 to 65 starts on PET-MAD, where later ones have 112."], "formation_energy_eV": {"reaction": "CH4(g) + H2O(g) → CH3O* + 1.5 H2(g)", "rev-vdW-DF2": -0.18, "r²SCAN+rVV10": -0.25, "optB88-vdW": -0.28, "RPBE": 0.45, "range": "0.73 eV, 252% of their mean size (0.10 eV without RPBE)", "signs": "differ, but only by RPBE's"}, "in_rev-vdW-DF2": {"bonded": "O to 1 Si", "bonds_to_the_slab_Å": {"O5–Si(s)": [1.67]}, "own_bonds_Å": {"C1–H2": 1.1, "C1–H3": 1.1, "C1–H4": 1.1, "C1–O5": 1.44}, "bader_charge_e": -0.82, "bader_charges_e": {"C1": 0.48, "H2": 0.01, "H3": 0.03, "H4": 0.01, "O5": -1.35}, "work_function_eV": {"clean": 5.01, "with_it": 4.7}, "largest_move_of_a_slab_atom_Å": 0.12, "poses_and_their_eV_above_it_on_the_structures_mesh": [["O to 1 Si", 0.0], ["O to 2 Si", 0.16]], "structure_Å": "C1 0.00 0.00 2.78; H2 0.09 1.09 2.88; H3 -0.65 -0.38 3.57; H4 1.00 -0.45 2.87; O5 -0.61 -0.35 1.52; Si(s) 0.14 -0.05 0.06"}, "run_times": ["a search for a fragment's poses with the learned potential PET-MAD (85 atoms): 199 s on 16 vCPUs (AMD EPYC).", "relaxations with a learned potential, and not DFT (85 atoms): 10 s on one shared H100.", "rev-vdW-DF2 relaxation of a slab, 6 runs (80 to 85 atoms): 40 to 504 s each on 16 vCPUs (AMD EPYC, Intel Xeon).", "rev-vdW-DF2 single point on a slab, with a search for lower electronic states, 3 runs (80 to 85 atoms): 25 to 558 s each on 16 vCPUs (AMD EPYC, Intel Xeon).", "r²SCAN+rVV10 single point on a slab, with a search for lower electronic states, 2 runs (80 to 85 atoms): 243 to 345 s each on 16 vCPUs (Intel Xeon).", "optB88-vdW single point on a slab, with a search for lower electronic states, 2 runs (80 to 85 atoms): 48 to 55 s each on 16 vCPUs (AMD EPYC, Intel Xeon).", "RPBE single point on a slab, with a search for lower electronic states, 2 runs (80 to 85 atoms): 28 to 172 s each on 16 vCPUs (AMD EPYC, Intel Xeon).", "rev-vdW-DF2 force constants of an adsorbate by finite differences in the DFT code (85 atoms): 797 s on 16 vCPUs (Intel Xeon)."]}